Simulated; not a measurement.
{"material": "amorphous Al₀.₈Hf₀.₂O₁.₆ on monolayer MoSe₂", "family": "amorphous insulators on monolayer channels", "design": {"channel": "MoSe2", "host": "Al", "guest": "Hf", "share": 0.2, "nitrogen": 0}, "what": "one periodic stack of amorphous Al₀.₈Hf₀.₂O₁.₆ and monolayer MoSe₂, with two interfaces", "formula": "Al44Hf11Mo12H8O92Se24", "method": "A stack is periodic, with one perfect trigonal prismatic sheet of 12 formula units between the two faces of a film of the insulator. The film was melted and quenched alone by the learned potential PET-MAD, with every mass set to 25 u, and four hydrogens on each face, which extra anions balance (two H₂O in an oxide). Restraints kept it within 21 Å, the anions apart, and each hydrogen on an anion near its face. That potential, with D3's dispersion, laid the sheet on the film and set the stack's height. Then r²SCAN+rVV10 relaxed its atoms for up to about eight steps at Γ, and r²SCAN at one other k-point lined up the sheet and the film's middle by the potentials at their atoms. The insulator's edges are medians over 6 cells of the glass alone, which PET-MAD quenched and r²SCAN relaxed. They are from PBE0 with 1/ε∞ of exact exchange, in one snapshot of PET-MAD's zero-point and 300 K vibrations. The sheet is cut from the 2H crystal, as r²SCAN+rVV10 relaxes that. Its edges are the free sheet's in HSE06, each moved as spin–orbit coupling moves r²SCAN's. The code is our DFT code, but for the crystal, the spin–orbit shifts and the glass's ε∞, which are VASP's.", "check_against_measurements": {"summary": "This method failed its check, against 20 barriers for holes by photoemission on MoS₂ and WS₂ of one or more layers. A change of insulator was 1.31 eV off (root mean square), where 0.5 was allowed and predicting no change gives 1.28. The values were 1.0 eV off, and the worst, one each of TiO₂ and ZnO, 2.5 eV. Three changes of channel on silica were 0.95 eV off, against 0.57. Six conduction edges by internal photoemission were from 0.4 eV too low to 1.4 eV too high. These figures are from before hydrogen was tethered to the anions in the melt. The channel's gap, which the barrier for electrons subtracts, is unchecked, as are the density, the permittivity and the bonds.", "properties": {}}, "caveats": ["The barriers rest on the dipoles of the film's faces, which the potential and the assumed amount of hydrogen set, and the standard errors leave that out. The potential feels no long-range field, and nothing keeps a film unpolarised. So a stack's barriers are for the film's middle, between faces whose own can differ by 2 eV. An insulator that is grown on a sheet may meet it quite differently, and its screening of the sheet's gap isn't included.", "A stack has a gap if r²SCAN gives it over 0.3 eV at its one k-point. The others are averaged in, and the mean is unsound if they are the majority.", "By our own rule, a cell is partly crystallised if its cations' strongest Bragg peak is over half a perfect crystal's. Glassy ones have 0.15 to 0.4 of it, and some lie between.", "The hybrid's gaps of these glasses can miss those of real films by about 2 eV either way. Silica's is 9.9 eV against a measured 8.9 (Afanas'ev and Stesmans, 2000).", "The quick quench leaves defects in some films, such as molecules of water, or silicon with under four anions."], "this_stack": {"electron_barrier_ev": 2.036, "hole_barrier_ev": 3.24, "r2scan_gap_at_one_k_point_ev": 1.992}, "mean_of_all_stacks": {"electron_barrier_ev": 2.006, "hole_barrier_ev": 3.273, "percent_with_a_gap": 100.0}, "partly_crystallised": false, "strongest_bragg_peak_of_the_cations": 0.17, "closest_pair_across_without_hydrogen": {"atoms": "Se–O", "angstrom": 3.01}, "hydrogens_on_no_anion": 0, "oxygens_with_two_or_more_hydrogens": 0, "quench_ps": 14.1, "structure_from_learned_potential": {"lattice_angstrom": [[11.46, 0.0, 0.0], [-5.73, 9.924, 0.0], [0.0, 0.0, 25.49]], "sites_fractional": [["Mo", 0.1478, 0.6525, 0.0599], ["Se", 0.814, 0.3173, 0.9946], ["Se", 0.8142, 0.318, 0.1243], ["Mo", 0.3142, 0.9846, 0.0604], ["Se", 0.9818, 0.6525, 0.9948], ["Se", 0.9805, 0.6514, 0.1248], ["Mo", 0.1476, 0.1518, 0.0597], ["Se", 0.8148, 0.8182, 0.9945], ["Se", 0.813, 0.817, 0.1249], ["Mo", 0.3147, 0.4847, 0.0594], ["Se", 0.9809, 0.1507, 0.9945], ["Se", 0.9809, 0.1515, 0.1246], ["Mo", 0.4806, 0.8183, 0.0604], ["Se", 0.1478, 0.4855, 0.9948], ["Se", 0.1484, 0.4848, 0.1236], ["Mo", 0.4805, 0.3169, 0.0593], ["Se", 0.1481, 0.9848, 0.9954], ["Se", 0.1467, 0.9855, 0.1246], ["Mo", 0.6482, 0.6517, 0.0592], ["Se", 0.3144, 0.318, 0.9943], ["Se", 0.3148, 0.319, 0.1246], ["Mo", 0.8147, 0.9845, 0.0599], ["Se", 0.4809, 0.6529, 0.9952], ["Se", 0.4813, 0.6506, 0.1244], ["Mo", 0.6474, 0.1508, 0.06], ["Se", 0.3145, 0.8188, 0.9952], ["Se", 0.3136, 0.8176, 0.1254], ["Mo", 0.8153, 0.485, 0.0595], ["Se", 0.4807, 0.1499, 0.9949], ["Se", 0.4813, 0.1518, 0.125], ["Mo", 0.9806, 0.8182, 0.06], ["Se", 0.6485, 0.4839, 0.9949], ["Se", 0.647, 0.4842, 0.1229], ["Mo", 0.981, 0.3174, 0.0594], ["Se", 0.6477, 0.9845, 0.9952], ["Se", 0.6479, 0.9847, 0.1248], ["O", 0.7099, 0.4506, 0.6364], ["O", 0.1498, 0.6452, 0.6673], ["O", 0.1016, 0.3691, 0.6383], ["Al", 0.9078, 0.0398, 0.5515], ["O", 0.3203, 0.5475, 0.2378], ["Al", 0.6984, 0.9569, 0.264], ["O", 0.7071, 0.3398, 0.7566], ["O", 0.0254, 0.5051, 0.7657], ["O", 0.6958, 0.2454, 0.3723], ["O", 0.5826, 0.5784, 0.8968], ["Al", 0.7471, 0.6074, 0.6693], ["O", 0.5657, 0.7676, 0.4306], ["O", 0.2035, 0.9544, 0.4157], ["O", 0.6443, 0.4537, 0.3469], ["Al", 0.5505, 0.6699, 0.3749], ["O", 0.5814, 0.4706, 0.7182], ["O", 0.2301, 0.5351, 0.4185], ["Al", 0.697, 0.4837, 0.7653], ["O", 0.5753, 0.8249, 0.6348], ["O", 0.1494, 0.9168, 0.6388], ["O", 0.2429, 0.961, 0.2489], ["Al", 0.2504, 0.6214, 0.3577], ["Al", 0.7455, 0.846, 0.6504], ["Al", 0.9981, 0.8522, 0.6027], ["Hf", 0.5007, 0.9199, 0.6843], ["Al", 0.4695, 0.3522, 0.3567], ["O", 0.3259, 0.907, 0.5175], ["O", 0.1718, 0.9905, 0.8622], ["Al", 0.6305, 0.6558, 0.8375], ["O", 0.1294, 0.5009, 0.3153], ["Al", 0.2205, 0.8095, 0.6354], ["O", 0.3937, 0.0346, 0.332], ["O", 0.4175, 0.5904, 0.6987], ["Al", 0.1614, 0.436, 0.257], ["O", 0.337, 0.1617, 0.5681], ["O", 0.7055, 0.2344, 0.5122], ["O", 0.7828, 0.369, 0.2879], ["O", 0.9994, 0.1602, 0.7356], ["Al", 0.6175, 0.7444, 0.4961], ["O", 0.937, 0.0125, 0.3868], ["O", 0.0183, 0.8708, 0.3399], ["O", 0.1028, 0.6694, 0.4629], ["Al", 0.8439, 0.5385, 0.5907], ["Al", 0.7422, 0.1924, 0.313], ["O", 0.1137, 0.4406, 0.5225], ["O", 0.0576, 0.7814, 0.7752], ["O", 0.7512, 0.6232, 0.807], ["Hf", 0.1581, 0.6884, 0.7454], ["Hf", 0.8043, 0.9715, 0.7635], ["O", 0.6192, 0.0066, 0.3139], ["O", 0.9354, 0.5566, 0.3572], ["O", 0.0027, 0.4143, 0.2363], ["O", 0.9279, 0.764, 0.4369], ["Al", 0.4459, 0.91, 0.3322], ["O", 0.968, 0.1486, 0.4913], ["Al", 0.1025, 0.9442, 0.8017], ["Hf", 0.1203, 0.523, 0.5982], ["Al", 0.8852, 0.7419, 0.7606], ["O", 0.5011, 0.1368, 0.4566], ["Al", 0.4006, 0.8252, 0.5538], ["O", 0.3008, 0.8914, 0.7035], ["O", 0.7936, 0.8699, 0.5149], ["O", 0.4321, 0.4782, 0.3828], ["O", 0.6801, 0.6375, 0.4685], ["O", 0.1904, 0.1566, 0.6666], ["Al", 0.9757, 0.5103, 0.2913], ["Al", 0.9369, 0.1526, 0.279], ["O", 0.1001, 0.1754, 0.5688], ["O", 0.8554, 0.3149, 0.6831], ["O", 0.9528, 0.3577, 0.4349], ["Al", 0.6837, 0.2247, 0.4438], ["Al", 0.8774, 0.4287, 0.7328], ["Al", 0.564, 0.9192, 0.4454], ["O", 0.8504, 0.1458, 0.5884], ["O", 0.9036, 0.6877, 0.628], ["O", 0.3949, 0.898, 0.6144], ["O", 0.4213, 0.1725, 0.68], ["O", 0.7027, 0.743, 0.344], ["O", 0.9332, 0.9068, 0.7892], ["O", 0.3678, 0.8213, 0.2689], ["O", 0.4963, 0.5903, 0.7925], ["O", 0.7939, 0.7691, 0.708], ["O", 0.8998, 0.2117, 0.3367], ["Al", 0.455, 0.6973, 0.7581], ["O", 0.6174, 0.1997, 0.6004], ["Al", 0.1667, 0.1904, 0.7322], ["Hf", 0.466, 0.6158, 0.6192], ["O", 0.6857, 0.5307, 0.2344], ["Al", 0.8631, 0.8758, 0.3398], ["O", 0.7965, 0.0022, 0.6848], ["Al", 0.384, 0.0487, 0.4051], ["O", 0.4249, 0.693, 0.336], ["O", 0.3266, 0.6538, 0.5828], ["Al", 0.4305, 0.7065, 0.2605], ["Hf", 0.0501, 0.7516, 0.3914], ["O", 0.848, 0.5797, 0.7248], ["Al", 0.4341, 0.4695, 0.7387], ["O", 0.5385, 0.3685, 0.5175], ["Al", 0.8592, 0.757, 0.4979], ["O", 0.2867, 0.3641, 0.4878], ["O", 0.5849, 0.8578, 0.743], ["O", 0.9087, 0.4278, 0.5831], ["O", 0.4715, 0.2856, 0.2869], ["O", 0.2178, 0.7574, 0.3482], ["O", 0.8202, 0.591, 0.5297], ["O", 0.7299, 0.4094, 0.4408], ["Al", 0.2493, 0.2225, 0.6052], ["O", 0.0259, 0.8477, 0.5333], ["O", 0.8966, 0.9291, 0.6075], ["O", 0.7915, 0.1362, 0.2469], ["Hf", 0.6107, 0.2631, 0.6764], ["O", 0.4449, 0.9215, 0.4028], ["Hf", 0.9174, 0.173, 0.4162], ["Al", 0.7819, 0.2511, 0.5716], ["O", 0.3194, 0.7103, 0.7765], ["Al", 0.6878, 0.4939, 0.4862], ["Al", 0.0861, 0.5047, 0.4614], ["O", 0.8018, 0.0967, 0.8141], ["O", 0.54, 0.862, 0.513], ["Hf", 0.9367, 0.2045, 0.666], ["O", 0.1079, 0.259, 0.2603], ["O", 0.8603, 0.9737, 0.284], ["Al", 0.203, 0.795, 0.2773], ["Al", 0.118, 0.2858, 0.5177], ["O", 0.6171, 0.1005, 0.6977], ["Al", 0.65, 0.4094, 0.2796], ["Al", 0.4275, 0.4298, 0.5323], ["O", 0.5061, 0.6065, 0.5377], ["O", 0.659, 0.6648, 0.6283], ["Al", 0.7713, 0.427, 0.3744], ["O", 0.7166, 0.0769, 0.4362], ["Al", 0.2578, 0.0369, 0.6892], ["O", 0.1997, 0.1339, 0.3061], ["Al", 0.2774, 0.4058, 0.4206], ["Al", 0.1481, 0.7964, 0.5153], ["O", 0.3614, 0.4026, 0.5973], ["O", 0.1394, 0.251, 0.4012], ["Hf", 0.49, 0.1647, 0.5362], ["O", 0.194, 0.0544, 0.7517], ["O", 0.3618, 0.2043, 0.3903], ["O", 0.5901, 0.8057, 0.2373], ["O", 0.6926, 0.8303, 0.8325], ["O", 0.0487, 0.6672, 0.2598], ["Al", 0.3369, 0.1142, 0.2894], ["O", 0.2909, 0.3353, 0.7574], ["Hf", 0.1393, 0.0738, 0.379], ["O", 0.1318, 0.7092, 0.5753], ["H", 0.7756, 0.6048, 0.23], ["H", 0.9375, 0.3629, 0.2096], ["H", 0.162, 0.2173, 0.2768], ["H", 0.1723, 0.9567, 0.2268], ["H", 0.4894, 0.5141, 0.9026], ["H", 0.1266, 0.9471, 0.8941], ["H", 0.7087, 0.8893, 0.8619], ["H", 0.8633, 0.192, 0.8145]]}, "structure_after_r2scan": {"lattice_angstrom": [[11.46, 0.0, 0.0], [-5.73, 9.924, 0.0], [0.0, 0.0, 25.49]], "sites_fractional": [["Mo", 0.1298, 0.5897, 0.0637], ["Se", 0.7976, 0.2561, 0.9968], ["Se", 0.7957, 0.2571, 0.1269], ["Mo", 0.297, 0.9223, 0.0633], ["Se", 0.9648, 0.5903, 0.9974], ["Se", 0.9608, 0.5882, 0.1281], ["Mo", 0.1298, 0.0901, 0.063], ["Se", 0.7963, 0.7555, 0.9974], ["Se", 0.7961, 0.7557, 0.1284], ["Mo", 0.2977, 0.4222, 0.0638], ["Se", 0.9634, 0.0893, 0.9976], ["Se", 0.9627, 0.0892, 0.1284], ["Mo", 0.463, 0.7562, 0.0639], ["Se", 0.1313, 0.4234, 0.9984], ["Se", 0.1312, 0.422, 0.1279], ["Mo", 0.4626, 0.2546, 0.0622], ["Se", 0.1298, 0.9226, 0.9984], ["Se", 0.1286, 0.9221, 0.1276], ["Mo", 0.6304, 0.5892, 0.0628], ["Se", 0.2961, 0.2564, 0.9976], ["Se", 0.2978, 0.2549, 0.1287], ["Mo", 0.797, 0.9224, 0.0628], ["Se", 0.4619, 0.5896, 0.9994], ["Se", 0.4658, 0.5895, 0.1288], ["Mo", 0.63, 0.0899, 0.0619], ["Se", 0.2966, 0.7555, 0.9985], ["Se", 0.2962, 0.7561, 0.1293], ["Mo", 0.7967, 0.4229, 0.0617], ["Se", 0.462, 0.0878, 0.9971], ["Se", 0.4644, 0.0898, 0.128], ["Mo", 0.9619, 0.755, 0.0629], ["Se", 0.629, 0.4225, 0.9969], ["Se", 0.6294, 0.4203, 0.1269], ["Mo", 0.9632, 0.2556, 0.0628], ["Se", 0.6293, 0.9212, 0.9976], ["Se", 0.6313, 0.9256, 0.1275], ["O", 0.7161, 0.4662, 0.6352], ["O", 0.1554, 0.6602, 0.6665], ["O", 0.1086, 0.385, 0.6373], ["Al", 0.9122, 0.0541, 0.5504], ["O", 0.3189, 0.5613, 0.2372], ["Al", 0.7005, 0.9664, 0.2647], ["O", 0.7147, 0.356, 0.7552], ["O", 0.0327, 0.521, 0.764], ["O", 0.7011, 0.2604, 0.3712], ["O", 0.6006, 0.5918, 0.8963], ["Al", 0.7529, 0.6229, 0.6685], ["O", 0.5692, 0.7824, 0.4297], ["O", 0.2073, 0.9674, 0.4154], ["O", 0.6458, 0.4673, 0.3452], ["Al", 0.5529, 0.6828, 0.3744], ["O", 0.5883, 0.4867, 0.7173], ["O", 0.2309, 0.5462, 0.4174], ["Al", 0.7039, 0.4995, 0.7643], ["O", 0.5807, 0.8401, 0.6337], ["O", 0.155, 0.9323, 0.6379], ["O", 0.2426, 0.9733, 0.2493], ["Al", 0.2505, 0.6316, 0.3564], ["Al", 0.7506, 0.8609, 0.6492], ["Al", 0.0042, 0.8677, 0.6015], ["Hf", 0.5046, 0.9338, 0.6837], ["Al", 0.4718, 0.3647, 0.3559], ["O", 0.3296, 0.9177, 0.5159], ["O", 0.1795, 0.0046, 0.8613], ["Al", 0.6401, 0.6713, 0.8373], ["O", 0.1287, 0.5132, 0.3138], ["Al", 0.2258, 0.8246, 0.6345], ["O", 0.3956, 0.0487, 0.3317], ["O", 0.4252, 0.6064, 0.6983], ["Al", 0.1589, 0.4482, 0.255], ["O", 0.3434, 0.1775, 0.5669], ["O", 0.712, 0.2516, 0.5111], ["O", 0.7813, 0.3812, 0.2855], ["O", 0.0067, 0.1768, 0.7341], ["Al", 0.6224, 0.7604, 0.4953], ["O", 0.9393, 0.0248, 0.3869], ["O", 0.0227, 0.8853, 0.3393], ["O", 0.1052, 0.6818, 0.4619], ["Al", 0.8497, 0.5547, 0.5895], ["Al", 0.7444, 0.2055, 0.3117], ["O", 0.1178, 0.4546, 0.5215], ["O", 0.0645, 0.7968, 0.774], ["O", 0.7598, 0.6396, 0.8055], ["Hf", 0.1656, 0.7044, 0.7444], ["Hf", 0.8112, 0.9865, 0.7619], ["O", 0.6217, 0.0191, 0.3138], ["O", 0.9366, 0.5707, 0.3546], ["O", 0.9998, 0.4257, 0.2346], ["O", 0.9323, 0.7783, 0.4356], ["Al", 0.4483, 0.925, 0.3319], ["O", 0.9733, 0.1629, 0.4905], ["Al", 0.1094, 0.9592, 0.801], ["Hf", 0.1254, 0.5379, 0.5974], ["Al", 0.8928, 0.7583, 0.7594], ["O", 0.5069, 0.1523, 0.4557], ["Al", 0.4064, 0.8402, 0.5529], ["O", 0.3056, 0.9061, 0.7025], ["O", 0.7988, 0.8855, 0.5138], ["O", 0.4351, 0.491, 0.3825], ["O", 0.6848, 0.6533, 0.4676], ["O", 0.1979, 0.1724, 0.6659], ["Al", 0.9755, 0.525, 0.2885], ["Al", 0.9389, 0.1629, 0.2786], ["O", 0.1052, 0.1901, 0.5684], ["O", 0.8618, 0.3303, 0.6815], ["O", 0.9538, 0.3706, 0.4344], ["Al", 0.6902, 0.2408, 0.4427], ["Al", 0.8846, 0.4448, 0.731], ["Al", 0.5672, 0.934, 0.4449], ["O", 0.8554, 0.1609, 0.5872], ["O", 0.9091, 0.7034, 0.6268], ["O", 0.3999, 0.9126, 0.6134], ["O", 0.4285, 0.1855, 0.6796], ["O", 0.7057, 0.7541, 0.3437], ["O", 0.9409, 0.923, 0.7879], ["O", 0.3742, 0.8372, 0.2685], ["O", 0.5044, 0.6058, 0.7923], ["O", 0.7999, 0.7845, 0.7071], ["O", 0.9021, 0.2244, 0.3358], ["Al", 0.4644, 0.7136, 0.7579], ["O", 0.6242, 0.2163, 0.5994], ["Al", 0.1733, 0.2059, 0.7314], ["Hf", 0.4721, 0.6316, 0.6183], ["O", 0.6916, 0.5511, 0.2336], ["Al", 0.8666, 0.8881, 0.3402], ["O", 0.8042, 0.0175, 0.6833], ["Al", 0.3879, 0.0633, 0.4049], ["O", 0.4253, 0.7021, 0.3357], ["O", 0.3323, 0.6692, 0.5821], ["Al", 0.4315, 0.7179, 0.2611], ["Hf", 0.0535, 0.7651, 0.3898], ["O", 0.8543, 0.5952, 0.7234], ["Al", 0.4411, 0.4854, 0.7384], ["O", 0.5451, 0.3857, 0.5167], ["Al", 0.8642, 0.7728, 0.4965], ["O", 0.2914, 0.379, 0.4875], ["O", 0.5933, 0.8735, 0.7416], ["O", 0.9144, 0.4439, 0.5821], ["O", 0.4724, 0.2978, 0.2863], ["O", 0.222, 0.7705, 0.3472], ["O", 0.8262, 0.6065, 0.5282], ["O", 0.7337, 0.4249, 0.4391], ["Al", 0.2554, 0.2374, 0.6043], ["O", 0.0312, 0.8625, 0.5321], ["O", 0.902, 0.9438, 0.6063], ["O", 0.7931, 0.1455, 0.2465], ["Hf", 0.6177, 0.2781, 0.6756], ["O", 0.4481, 0.9358, 0.4023], ["Hf", 0.9212, 0.1871, 0.4152], ["Al", 0.7882, 0.267, 0.5705], ["O", 0.3283, 0.7279, 0.7748], ["Al", 0.6935, 0.5101, 0.4846], ["Al", 0.0883, 0.5175, 0.4606], ["O", 0.8069, 0.1148, 0.81], ["O", 0.5463, 0.8771, 0.5124], ["Hf", 0.9433, 0.2196, 0.6648], ["O", 0.1083, 0.2718, 0.2591], ["O", 0.8628, 0.9852, 0.2846], ["Al", 0.2083, 0.8086, 0.2759], ["Al", 0.1224, 0.3, 0.5174], ["O", 0.6237, 0.1139, 0.6955], ["Al", 0.6502, 0.4248, 0.2774], ["Al", 0.4331, 0.4456, 0.5316], ["O", 0.5118, 0.6224, 0.537], ["O", 0.6648, 0.6802, 0.6274], ["Al", 0.7732, 0.441, 0.3725], ["O", 0.7203, 0.091, 0.4355], ["Al", 0.2637, 0.0523, 0.6884], ["O", 0.2022, 0.1487, 0.3065], ["Al", 0.2807, 0.419, 0.4201], ["Al", 0.1521, 0.8093, 0.514], ["O", 0.3681, 0.4179, 0.5969], ["O", 0.1422, 0.2644, 0.4011], ["Hf", 0.4979, 0.1833, 0.5351], ["O", 0.2003, 0.0698, 0.7509], ["O", 0.3653, 0.2178, 0.3903], ["O", 0.5945, 0.8102, 0.2405], ["O", 0.7002, 0.8457, 0.8317], ["O", 0.056, 0.6815, 0.2576], ["Al", 0.3379, 0.127, 0.2886], ["O", 0.2979, 0.3506, 0.7565], ["Hf", 0.1426, 0.0871, 0.3791], ["O", 0.136, 0.724, 0.5746], ["H", 0.685, 0.6297, 0.2419], ["H", 0.9279, 0.3595, 0.2131], ["H", 0.164, 0.2327, 0.2756], ["H", 0.1658, 0.9654, 0.2302], ["H", 0.5078, 0.5386, 0.9061], ["H", 0.1425, 0.959, 0.8937], ["H", 0.7115, 0.9035, 0.8609], ["H", 0.8704, 0.2094, 0.8128]]}, "definitions": "The barrier for holes is the channel's valence edge less the insulator's, and that for electrons is the insulator's conduction edge less the channel's. By our own rule, the glass's valence edge passes over one filled level for every 20 anions, which in oxides usually puts it 0.2 to 0.7 eV under the highest, and with nitrogen can put it further. Its conduction edge passes over up to as many empty levels that are spread over fewer than ten atoms.", "run_times": ["r²SCAN and HSE06 on the channel in our DFT code, 2 runs (3 to 12 atoms): 10 to 58 s each on 16 vCPUs (AMD EPYC).", "melt, quench and vibrations of the glass with PET-MAD, 6 runs (117 atoms): 940 to 1,363 s each on 4 vCPUs (Intel Xeon).", "r²SCAN relaxation of the glass in our DFT code, 6 runs (117 atoms): 84 to 136 s each on 16 vCPUs (AMD EPYC).", "levels of the glass in our DFT code, once with HSE06 and twice with dielectric-dependent PBE0, 6 runs (117 atoms): 218 to 411 s each on 16 vCPUs (AMD EPYC).", "melt and quench of the film with PET-MAD, 16 runs (155 atoms): 2,540 to 5,944 s each on 4 vCPUs (AMD EPYC).", "relaxation of the sheet on the film with PET-MAD and D3, 16 runs (191 atoms): 430 to 1,486 s each on 4 vCPUs (AMD EPYC, Intel Xeon).", "r²SCAN+rVV10 relaxation of the stack in our DFT code, 16 runs (191 atoms): 97 to 291 s each on 16 vCPUs (AMD EPYC)."]}